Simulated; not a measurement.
{"formula": "Ti3TaAl2", "space_group": "P-3m1", "property": "surface energy and work function", "of": {"face": "(1 1 -2 0)", "termination": "Ti3TaAl2, with Ti3TaAl2 at 2.28 Å beneath it as cut"}, "method": {"name": "r²SCAN on a slab", "program": "dft", "known_error": "In our r²SCAN tests, work functions were 0.2 eV too low on average and up to 0.7 (37 faces of 16 crystals), and five elements' mean surface energies within 21% of measurement; compounds' are untested."}, "notes": ["The surface stress is rough: in our test on one face of a metal, it went from 0.8 to 1.9 N/m with the mesh and the thickness.", "The cut breaks 18.5 Ti–Al (2.64 to 2.94 Å), 9.2 Ta–Al (3.00 Å), 9.2 Ti–Ta (2.92 Å) and 9.2 Ti–Ti (3.02 Å) bonds per nm², for the two new faces together.", "The slab is bare and stoichiometric. A learned potential (PET-OMat) chose its cut and starting positions, from which r²SCAN relaxed it. A reconstruction may have been missed, and no other thickness was tried.", "The values leave out spin–orbit coupling."], "values": {"surface_energy_J_per_m2": 2.18, "work_function_eV": 4.55, "tensile_surface_stress_averaged_over_directions_N_per_m": 1.5, "outer_atoms_move_out_from_slab_middle_A": {"Ti": -0.08, "Ta": -0.18, "Al": 0.09}}, "structure": {"cell": {"a": 4.566, "c": 5.474}, "sites": [["Ti", "1a", 0, 0, 0], ["Ti", "2d", "1/3", "2/3", 0.2686], ["Ta", "1b", 0, 0, 0.5], ["Al", "2d", "1/3", "2/3", 0.7626]], "relaxed_in": "r²SCAN", "starting_structure": "a guess, made by putting other elements into another crystal's structure, and relaxing or resizing it with learned potentials", "slab": {"atoms": 30, "thickness_A": 11.4, "surface_cell": {"a": 5.47, "b": 7.91, "gamma": 90.0}}}, "ground_state": {"method": "r²SCAN", "program": "dft", "energy_above_hull_meV_per_atom": 5, "magnetic_order": "none"}, "run_times": {"this_property": ["The learned potential PET-OMat, first guess at the structure, which DFT may not use (6 atoms): 9 s on 4 vCPUs (Intel Xeon).", "The learned potential PET-OMat, screening and relaxations of candidate slabs, 3 runs (at most 112 atoms): from 24 s (1 face) to 2.4 min (12 faces) on 16 vCPUs (AMD EPYC), summing to 3.3 min.", "r²SCAN relaxation in a fixed cell, 4 runs (cell with vacuum): from 16 s (18 atoms, 64 k-points, 5 steps) to 58 s (36 atoms, 40 k-points, 6 steps) on 16 vCPUs (Intel Xeon), summing to 2.8 min.", "r²SCAN single point, 5 runs: from 18 s (18 atoms, 144 k-points, cell with vacuum) to 49 s (36 atoms, 84 k-points, cell with vacuum) on 16 vCPUs (Intel Xeon), summing to 2.9 min.", "r²SCAN single point, 3 runs (6 atoms): from 17 s (12×12×12 k-mesh) to 70 s (2,040 k-points) on 4 vCPUs (Intel Xeon), summing to 2.6 min.", "Together these used 2.6 vCPU-hours.", "These runs were for 4 cuts of its faces together."]}}